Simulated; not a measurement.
{"formula": "Sr3Au4Sn7", "space_group": "C2/m", "property": "Mössbauer parameters", "of": {"nucleus": "119Sn"}, "method": {"name": "r²SCAN", "program": "dft", "known_error": "In our tests its isomer shifts missed 27 measured ones by 0.12 mm/s on average, and its splittings were typically a quarter off, and too large for tin(II)."}, "notes": ["The parameters are for atoms at rest. Velocities are for the γ ray of 23.87 keV. The splitting has the sign of eQVzz, for the excited level's tabulated quadrupole moment Q of −132 mb (Stone, IAEA, INDC(NDS)-0833, 2021). A site's number counts its element's sites in the structure's order.", "The isomer shift is against CaSnO₃ or SnO₂, from the density at the nucleus by a straight line that is fitted to the measured shifts of 27 sites. How well it ranks similar crystals hasn't been tested.", "Spin–orbit coupling is left out, which can move the gradients at and beside Au and Sn. In our tests it moved some heavy elements' by next to nothing, and Bi's in Bi₂Se₃ by over half.", "Where the asymmetry is near 1, the signs and Vzz's axis say little.", "The remaining notes are on the crystal's structure and ground state.", "r²SCAN puts grey tin, the reference for Sn, about 0.1 eV per atom too far below white tin, the metal (against the real difference in Mehl et al., arXiv:2010.07168). So a metal's formation energy can be about 0.1 eV too high for each Sn atom, as our fit to measured intermetallics also finds, with a wide scatter. That changes its energy above the hull only where elemental Sn is a competing phase."], "caution": "Some of these results are doubtful; see the notes after them.", "structure": {"cell": {"a": 17.75, "b": 4.609, "c": 10.755, "beta": 125.09}, "sites": [["Sr", "2a", 0, 0, 0], ["Sr", "4i", 0.3177, 0, 0.3142], ["Au", "4i", 0.1311, 0, 0.8618], ["Au", "4i", 0.348, 0, 0.7326], ["Sn", "2c", 0, 0, 0.5], ["Sn", "4i", 0.1685, 0, 0.4356], ["Sn", "4i", 0.3181, 0, 0.9556], ["Sn", "4i", 0.503, 0, 0.7264]], "relaxed_in": "r²SCAN", "starting_structure": "a calculated one from the Alexandria database"}, "values": {"sites": {"Sn1": {"isomer_shift_mm_per_s": 2.68, "quadrupole_splitting_mm_per_s": -1.18, "Vzz_1e21_V_per_m2": 13.1, "asymmetry": 0.72, "Vzz_axis": "at 41° to its shortest bond (to Au)"}, "Sn2": {"isomer_shift_mm_per_s": 2.36, "quadrupole_splitting_mm_per_s": 1.12, "Vzz_1e21_V_per_m2": -12.0, "asymmetry": 0.88, "Vzz_axis": "along c"}, "Sn3": {"isomer_shift_mm_per_s": 2.04, "quadrupole_splitting_mm_per_s": -0.04}, "Sn4": {"isomer_shift_mm_per_s": 2.35, "quadrupole_splitting_mm_per_s": 0.89, "Vzz_1e21_V_per_m2": -10.7, "asymmetry": 0.06, "Vzz_axis": "at 38° to its shortest bond (to Au)"}}, "mean_isomer_shift_mm_per_s": 2.31}, "ground_state": {"method": "r²SCAN", "program": "dft", "energy_above_hull_meV_per_atom": 27, "magnetic_order": "none"}, "notes_on_the_results": {"notes": ["At Sn3, a coarser mesh of k-points changes the quadrupole splitting by 0.02 mm/s.", "So its gradient, in 10²¹ V/m², isn't given as a value: Vzz = +0.46 towards a neighbouring Au and η = 0.16.", "By Löwdin's projections, Sn1's valence shell holds 1.56 s and 2.47 p electrons, of which the p orbital along the axis of Vzz holds 0.71 electrons, and the two across it 0.88 each on average; Sn2's valence shell holds 1.53 s and 2.72 p electrons, of which the p orbital along the axis of Vzz holds 1.03 electrons, and the two across it 0.84 each on average; Sn4's valence shell holds 1.52 s and 2.69 p electrons, of which the p orbital along the axis of Vzz holds 0.98 electrons, and the two across it 0.85 each on average. These counts move charge from anions to cations, so they compare only between sites with like neighbours, and to about 0.03 electron. In our tests an imbalance of under 0.2 electron followed the gradient poorly. In a few test crystals an s electron was worth about +3.6 mm/s of shift, and a p electron −0.4."]}, "run_times": {"this_property": ["r²SCAN single point with electric field gradients, 2 runs (14 atoms): 18 s (288 k-points) and 30 s (576 k-points) on 16 vCPUs (AMD EPYC).", "r²SCAN single point (14 atoms, 288 k-points): 33 s on 16 vCPUs (AMD EPYC).", "Together these used 22 vCPU-minutes."]}}